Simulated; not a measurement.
{"formula": "AgFeOSe", "space_group": "P4/nmm", "property": "orbital make-up of the electronic states", "method": {"name": "r²SCAN, with Löwdin's projections of the states", "program": "our DFT code", "known_error": "In our tests on 61 crystals, our DFT code and VASP agreed within 0.05 eV on a centre and 1 point on a share nine times in ten, but another choice of orbitals often changes a share by 10 to 60% of itself, and typically moves a centre by 0.1 eV, or by 0.3 for an early metal's d and 0.7 for a metal's p."}, "notes": ["Our DFT code projects the states on free atoms' orbitals, made orthogonal by Löwdin's method, and our own script averages over energy, so counts and shares are approximate.", "A shell's centre is the mean energy of the middle 80% of its filled states, over all its element's atoms, and its marks are the means around their 10% and 90% points. Its count includes its share of the bonds, so a formally empty shell has one too.", "What a shell has below the lowest energy that is counted, as in the 2s bands of N, O and F, is left out, so its count can be short.", "Energies are from the valence-band top, and states are counted down to −12 eV. A shell may have gaps between its marks, so its centre is a mean and needn't be a level. Weight in a distant band can pull a mark far out, and the centre too.", "The shares of the highest filled and the lowest empty state are means over any states that are degenerate with them. Those within 0.3 eV can differ, since a flatter band nearby can outweigh that state.", "The rest of the states lies in shells that aren't named, such as most elements' outer s, or in no orbital, as between the atoms. Most metals' empty p shells aren't projected on, so their neighbours' counts and shares take in part of that weight.", "These states are calculated without spin–orbit coupling, which would split Se 4p.", "The remaining notes are on the crystal's structure and ground state.", "r²SCAN can choose the wrong magnetic order, or give one to a crystal that really has none."], "caution": "The crystal's structure or ground state is in some doubt; see the notes after the results.", "structure": {"origin_choice": 2, "cell": {"a": 3.813, "c": 9.371}, "sites": [["Ag", "2c", 0.25, 0.25, 0.3593], ["Fe", "2c", 0.25, 0.25, 0.9295], ["O", "2a", 0.75, 0.25, 0], ["Se", "2c", 0.25, 0.25, 0.6772]], "relaxed_in": "r²SCAN", "starting_structure": "a calculated one from the Open Quantum Materials Database"}, "values": {"filled_shells": {"Ag 4d": {"electrons_per_atom": 9.8, "centre_eV": -4.03, "lower_mark_eV": -5.2, "upper_mark_eV": -2.5}, "Fe 3d": {"electrons_per_atom": 6.0, "centre_eV": -4.84, "lower_mark_eV": -7.1, "upper_mark_eV": -1.9}, "O 2p": {"electrons_per_atom": 5.2, "centre_eV": -5.32, "lower_mark_eV": -7.6, "upper_mark_eV": -2.6}, "Se 4p": {"electrons_per_atom": 4.8, "centre_eV": -3.4, "lower_mark_eV": -5.7, "upper_mark_eV": -1.1}}, "shares_within_0.3_eV_of_the_valence_band_top_percent": {"Fe 3d": 47, "Se 4p": 32, "Ag 4d": 14, "O 2p": 3, "the rest": 4}, "shares_within_0.3_eV_of_the_conduction_band_bottom_percent": {"Fe 3d": 88, "O 2p": 3, "Se 4p": 3, "Ag 4d": 1, "the rest": 6}, "shares_of_the_highest_filled_state_percent": {"Fe 3d": 54, "Se 4p": 26, "Ag 4d": 11, "O 2p": 5, "the rest": 3}, "shares_of_the_lowest_empty_state_percent": {"Fe 3d": 84, "O 2p": 2, "Se 4p": 2, "the rest": 12}}, "ground_state": {"method": "r²SCAN", "program": "our DFT code", "energy_above_hull_meV_per_atom": 63, "magnetic_order": "antiferromagnetic"}, "notes_on_the_results": {"notes": ["The remaining notes are on the crystal's structure and ground state.", "The crystal's relaxation began in space group Aem2 with 8 atoms in the primitive cell, and ended within 0.03 Å of the higher symmetry of space group P4/nmm.", "Without a U, the gap in r²SCAN of a compound with moments on an open d shell can be several times too narrow."]}, "run_times": {"this_property": ["Our DFT code, r²SCAN single point with density of states (16 atoms, 196 k-points, 726-point k-mesh for the density of states, spin-polarised): 1.7 min on 16 vCPUs (AMD EPYC)."]}}